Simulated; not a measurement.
{"formula": "Pb3Bi2Se2S4", "space_group": "R-3m", "property": "one free layer's structure and bands, and the energy to peel it off the crystal", "method": {"name": "r²SCAN+rVV10, with HSE06 for the gap that is marked so", "program": "dft", "known_error": "In our tests its exfoliation energies lay within the wide scatter of measurements for three crystals and 35% under the one measurement for a fourth, the gaps of 11 monolayers were on average a fifth narrower than tunnelling spectra give on a substrate (which itself narrows them), and the ionisation energies of three dichalcogenides were within 0.15 eV of the usual values on a substrate, so that with the narrow gaps their affinities came out 0.4 to 0.6 eV too large, while wide-gap BN's ionisation energy was 1.5 eV too small. Those tests were all without HSE06."}, "notes": ["The layer's other figures leave out spin–orbit coupling.", "The shortest contact between the crystal's layers is Se–Se.", "The layer was relaxed with about 14 Å of vacuum between its images, keeping its symmetry, and wasn't tested for distortions or unstable vibrations. Its cell is converged to about 0.3% by its stress, with any steps made between relaxations in fixed cells.", "The space group and the ground state are the bulk crystal's, as are the sizes of the errors in the later notes, though their warnings about the method hold for the layer too.", "The remaining notes are on the crystal's structure and ground state.", "The ground state's two gaps alone don't show whether spin–orbit coupling has inverted the bands.", "Without spin–orbit coupling, the gap in r²SCAN+rVV10 of a compound of Pb, Bi or Po can be far wider than the real one, as it is in PbTe and Bi₂Te₃.", "With spin–orbit coupling a gap in r²SCAN+rVV10 is usually too narrow, unless the bands are inverted, so it needn't be nearer the real one than the gap without."], "caution": "Some of these results are doubtful; see the notes after them.", "structure": {"free_layer": {"layer_group_in_its_standard_setting": "p-3m1", "cell": {"a": 4.141, "b": 4.141, "gamma": 120.0}, "columns": ["element", "x", "y", "height_Å"], "atoms": [["Pb", 0.3333, 0.6667, -3.496], ["Pb", 0.0, 0.0, 0.0], ["Pb", 0.6667, 0.3333, 3.496], ["Bi", 0.6667, 0.3333, -7.044], ["Bi", 0.3333, 0.6667, 7.044], ["Se", 0.3333, 0.6667, -8.585], ["Se", 0.6667, 0.3333, 8.585], ["S", 0.0, 0.0, -5.227], ["S", 0.6667, 0.3333, -1.742], ["S", 0.3333, 0.6667, 1.742], ["S", 0.0, 0.0, 5.227]], "relaxed_in": "r²SCAN+rVV10"}, "bulk_crystal": {"cell": {"a": 4.149, "c": 59.847}, "sites": [["Pb", "3a", 0, 0, 0], ["Pb", "6c", 0, 0, 0.275], ["Bi", "6c", 0, 0, 0.4507], ["Se", "6c", 0, 0, 0.1902], ["S", "6c", 0, 0, 0.0872], ["S", "6c", 0, 0, 0.3624]], "relaxed_in": "r²SCAN+rVV10", "starting_structure": "a guess, made by putting other elements into another crystal's structure, and relaxing or resizing it with learned potentials"}}, "values": {"exfoliation_energy_meV_per_Å2": 18.5, "exfoliation_energy_meV_per_atom": 25, "layer_band_gap_eV": 0.92, "layer_gap_is_direct": true, "layer_valence_top_at": "Γ", "layer_conduction_bottom_at": "Γ", "layer_band_gap_hse06_eV": 1.12, "layer_band_gap_with_spin_orbit_eV": 0.45, "layer_ionisation_energy_eV": 5.87, "layer_electron_affinity_eV": 4.95, "layer_magnetic_order": "none", "layer_thickness_between_outermost_nuclei_Å": 17.17, "layer_strain_when_freed_percent": -0.2, "layer_spacing_in_the_crystal_Å": 19.95, "shortest_contact_between_layers_Å": 3.69}, "ground_state": {"method": "r²SCAN+rVV10", "program": "dft", "energy_above_hull_meV_per_atom": 5, "magnetic_order": "none"}, "notes_on_the_results": {"notes": ["Where the edges lie is less sure than the gap, since other valleys may come close.", "In HSE06, by the DFT code, at the same positions and without spin–orbit coupling, the layer's gap is 1.12 eV, direct or nearly so. The crystal's gap in HSE06 is 0.87 eV.", "In the DFT code's r²SCAN+rVV10, the layer's gap is 0.45 eV with spin–orbit coupling and 0.92 eV without. The gaps alone don't show whether it has inverted the bands."]}, "run_times": {"this_property": ["r²SCAN+rVV10 single point, 7 runs (11 atoms): from 9 s (36 k-points, cell with vacuum) to 24 s (128 k-points) on 4 vCPUs (Intel Xeon), summing to 98 s.", "r²SCAN+rVV10 single point (11 atoms, 128 k-points): 9 s on 16 vCPUs (AMD EPYC).", "r²SCAN+rVV10 relaxation in a fixed cell, 3 runs (11 atoms, 64 k-points, cell with vacuum): from 8 s to 10 s (both of those: 6 steps) on 16 vCPUs (AMD EPYC), summing to 27 s.", "r²SCAN+rVV10 single point with band energies, 4 runs (11 atoms, 64 k-points, cell with vacuum): from 7 s (bands at 21 k-points) to 10 s (bands at 52 k-points) on 16 vCPUs (AMD EPYC), summing to 32 s.", "r²SCAN+rVV10 single point with band energies, 2 runs (11 atoms, 64 k-points, bands at 8 k-points, cell with vacuum): 12 to 20 s each on 4 vCPUs (Intel Xeon).", "HSE06 single point with band energies, 2 runs (11 atoms, 49 k-points): 44 s (bands at 3 k-points) and 51 s (bands at 4 k-points, cell with vacuum) on 16 vCPUs (AMD EPYC).", "r²SCAN+rVV10+SOC single point with band energies, 2 runs (11 atoms, 36 k-points, cell with vacuum): 10 s (with a search for the band edges over many further k-points) and 13 s (bands at 11 k-points) on 16 vCPUs.", "Together these used 58 vCPU-minutes."]}}